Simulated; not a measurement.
{"molecule": "ZrS2", "what": "The cross section and rate for the ionisation of zirconium disulfide by electrons, with its polarisability, in the gas", "formula": "S2Zr", "about": "Each species is calculated as one molecule in vacuum, in its lowest form found. Molecules are chosen to fill series, and some have never been made.", "series": ["The ions of MS2, in the gas"], "method": {"structure": "The lowest form found of the neutral, a singlet, from starts that the learned potential OrbMol-v2 proposed. It was relaxed in ωB97X-D3(BJ), in PySCF.", "cross_section": "The binary-encounter-Bethe (BEB) model of Kim and Rudd (Phys. Rev. A 50, 3954), a formula with no fitted constant, on the binding and kinetic energies of Hartree–Fock orbitals from PySCF 2.15.1. Those are in def2-TZVP. The level with the largest share (96%) of the orbital that ωB97X-D3(BJ)'s ion lacks is moved to ωB97M-V's vertical ionisation energy, as is any that lies above that, and the others keep Hartree–Fock's energies, which are often too deep. The rates depend strongly on those levels, so they're rougher than the peak. It's the total over all the ions that a collision gives, but leaves out excitation followed by autoionisation. Orbitals of like energies are listed together. Atoms beyond Ne have that basis uncontracted, and SBKJC core potentials, after Huo and Kim (Chem. Phys. Lett. 319, 576). Ionisation from those cores is left out.", "on_G₀W₀'s_levels": "The same sum, on ωB97X-D3(BJ)'s orbitals in that basis, with their binding energies from PySCF's G₀W₀ (density-fitted, by analytic continuation), and with no level moved. Each estimates a band of the photoelectron spectrum, without spin–orbit coupling, though beyond about 20 eV a real band often breaks up into satellites. Levels that DFT puts deeper than 40 eV only keep DFT's energies, and are marked so. A level's make-up is Löwdin's, in the free atoms' orbitals.", "dipole_and_polarisability": "ωB97M-V without its VV10 term, in PySCF, with all electrons in x2c-TZVPPall and diffuse functions. The polarisability is the electronic part alone, from the dipole in small static fields."}, "checks_against_measurements": ["On 1 measured peak cross section of a transition metal's compound, BEB on Hartree–Fock's levels is off by 0.30 Å² (2.0%), but that is too few to judge. BEB on G₀W₀'s levels is off by 9.7%.", "The rates, and the cross sections away from the peak, aren't checked.", "On 23 measured first photoelectron bands of transition metals' compounds (mostly closed shells), G₀W₀ is off by a mean of 0.25 eV (2.6%) and at most 0.7 eV, which passes the limit of 5% that was set beforehand. Their deeper levels aren't checked.", "On 16 measured polarisabilities (of hydrides, halides, three metallocenes and OsO4), ωB97M-V is off by a mean of 0.31 Å³ (3.6%), which passes the limit of 6% that was set beforehand, as do its trends. It had no case like this one, so this counts as unchecked."], "doubts": ["Some of these results are doubtful; see the notes after them."], "vertical_ionisation_energy_eV": {"ωB97M-V": 8.41, "PBE0-D3(BJ)": 8.29, "r²SCAN-D4": 8.23, "B2GP-PLYP-D3(BJ)": 8.45, "CCSD(T)": 8.39}, "Hartree–Fock_orbitals_[binding_eV,kinetic_eV,electrons]": [[8.7, 18.2, 2, "moved to the ionisation energy"], [9.6, 17.8, 2], [9.9, 19.6, 4], [10.7, 26.3, 2], [11.0, 20.6, 2], [22.7, 15.3, 2], [23.1, 13.7, 2], [42.7, 40.4, 6], [69.9, 27.6, 2]], "BEB_cross_section_Å²": {"10 eV": 0.551, "12 eV": 2.5, "15 eV": 5.39, "20 eV": 8.74, "30 eV": 12.2, "50 eV": 14.0, "70 eV": 13.7, "100 eV": 12.6, "200 eV": 9.27, "500 eV": 5.15, "1000 eV": 3.05}, "its_peak": {"eV": 54, "Å²": 14.0}, "BEB_rate_coefficient_for_Maxwellian_electrons_m³_per_s": {"kT = 2 eV": {"value": 1.1e-15, "with_the_methods'_highest_and_lowest_ionisation_energies": [1.1e-15, 1.2e-15]}, "kT = 3 eV": {"value": 7e-15, "with_the_methods'_highest_and_lowest_ionisation_energies": [7e-15, 7.3e-15]}, "kT = 5 eV": {"value": 3.5e-14, "with_the_methods'_highest_and_lowest_ionisation_energies": [3.5e-14, 3.6e-14]}, "kT = 10 eV": {"value": 1.4e-13, "with_the_methods'_highest_and_lowest_ionisation_energies": [1.4e-13, 1.4e-13]}}, "on_G₀W₀'s_levels": {"G₀W₀_levels_[binding_eV,kinetic_eV,electrons,make-up]": [[8.4, 18.9, 2, "96% S 3p"], [9.3, 18.8, 2, "80% S 3p"], [9.5, 20.8, 4, "72% S 3p, 24% Zr 4d"], [9.9, 26.9, 2, "64% S 3p, 28% Zr 4d"], [10.2, 20.9, 2, "68% S 3p, 24% Zr 4d"], [18.9, 15.1, 2, "87% S 3s"], [19.4, 13.7, 2, "81% S 3s"], [37.3, 40.3, 6, "97% Zr 4p"], [61.4, 27.7, 2, "97% Zr 4s", "DFT's"]], "BEB_cross_section_Å²": {"10 eV": 0.779, "12 eV": 3.09, "15 eV": 6.13, "20 eV": 9.63, "30 eV": 13.5, "50 eV": 15.3, "70 eV": 15.0, "100 eV": 13.7, "200 eV": 10.1, "500 eV": 5.57, "1000 eV": 3.3}, "its_peak": {"eV": 54, "Å²": 15.3}, "BEB_rate_coefficient_for_Maxwellian_electrons_m³_per_s": {"kT = 2 eV": 1.3e-15, "kT = 3 eV": 8.2e-15, "kT = 5 eV": 4e-14, "kT = 10 eV": 1.5e-13}, "agreement": "Its first level, at 8.39 eV, is within 1% of ωB97M-V's vertical ionisation energy. Its peak is 10% above that on Hartree–Fock's levels, and its rate at kT = 3 eV is 17% above theirs."}, "in_ωB97M-V": {"dipole_moment_D": 7.21, "mean_polarisability_Å³": 13.4}, "atoms_in_ωB97X-D3(BJ)_Å": "Zr 0.000 0.000 0.000; S 2.017 0.865 0.015; S -1.386 1.173 -1.233", "notes_on_the_results": {"doubts": ["In the reference determinant of B2GP-PLYP-D3(BJ), ZrS2⁺ at the neutral's structure is a mixture of spins (⟨S²⟩ is 0.90, against 0.75 for a pure doublet), which makes B2GP-PLYP-D3(BJ) less sure."]}, "run_times": ["ωB97X-D3(BJ) relaxations of a neutral species, with its vibrations, and its single points in four functionals and with spin–orbit coupling, and its ions at that structure, its Hartree–Fock orbitals and its dipole in small fields, in PySCF (3 atoms): 311 s on 4 vCPUs (AMD EPYC).", "ωB97X-D3(BJ) single points of a neutral and its cation, with the neutral's Hartree–Fock orbitals and G0W0 levels, in PySCF (3 atoms): 24 s on 4 vCPUs (AMD EPYC)."]}